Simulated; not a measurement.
{"formula": "NH4CsBr2", "space_group": "I4_1/amd", "property": "orbital make-up of the electronic states", "method": {"name": "r²SCAN, with Löwdin's projections of the states", "program": "our DFT code", "known_error": "In our tests on 61 crystals, our DFT code and VASP agreed within 0.05 eV on a centre and 1 point on a share nine times in ten, but another choice of orbitals often changes a share by 10 to 60% of itself, and typically moves a centre by 0.1 eV, or by 0.3 for an early metal's d and 0.7 for a metal's p."}, "notes": ["Our DFT code projects the states on free atoms' orbitals, made orthogonal by Löwdin's method, and our own script averages over energy, so counts and shares are approximate.", "A shell's centre is the mean energy of the middle 80% of its filled states, over all its element's atoms, and its marks are the means around their 10% and 90% points. Its count includes its share of the bonds, so a formally empty shell has one too.", "What a shell has below the lowest energy that is counted, as in the 2s bands of N, O and F, is left out, so its count can be short.", "Energies are from the valence-band top, and states are counted down to −12 eV, or −17 for Cs 5p. A shell may have gaps between its marks, so its centre is a mean and needn't be a level. Weight in a distant band can pull a mark far out, and the centre too.", "The shares of the highest filled and the lowest empty state are means over any states that are degenerate with them. Those within 0.3 eV can differ, since a flatter band nearby can outweigh that state.", "The empty d shell of Cs isn't projected on, so the other atoms' shares take in part of that weight.", "These states are calculated without spin–orbit coupling, which would split Br 4p and Cs 5p.", "The remaining notes are on the crystal's structure and ground state.", "The gap in r²SCAN is typically 20 to 30% too narrow, by our tests."], "caution": "Some of these results are doubtful; see the notes after them.", "structure": {"origin_choice": 2, "cell": {"a": 7.062, "c": 14.272}, "sites": [["Cs", "4a", 0, 0.75, 0.125], ["N", "4b", 0, 0.25, 0.375], ["H", "16h", 0, 0.1311, 0.4161], ["Br", "8e", 0, 0.25, 0.1391]], "relaxed_in": "r²SCAN", "starting_structure": "a calculated one from the Alexandria database"}, "values": {"filled_shells": {"Cs 5p": {"electrons_per_atom": 6.0, "centre_eV": -6.26, "lower_mark_eV": -6.4, "upper_mark_eV": -6.2}, "N 2p": {"electrons_per_atom": 4.2, "centre_eV": -8.01, "lower_mark_eV": -8.1, "upper_mark_eV": -7.9}, "H 1s": {"electrons_per_atom": 0.4, "centre_eV": -8.0, "lower_mark_eV": -8.1, "upper_mark_eV": -6.5}, "Br 4p": {"electrons_per_atom": 5.8, "centre_eV": -0.35, "lower_mark_eV": -0.7, "upper_mark_eV": -0.1}}, "shares_within_0.3_eV_of_the_valence_band_top_percent": {"Br 4p": 97, "the rest": 3}, "shares_within_0.3_eV_of_the_conduction_band_bottom_percent": {"H 1s": 17, "Br 4p": 2, "the rest": 81}, "shares_of_the_highest_filled_state_percent": {"Br 4p": 95, "the rest": 5}, "shares_of_the_lowest_empty_state_percent": {"H 1s": 16, "the rest": 84}}, "ground_state": {"method": "r²SCAN", "program": "our DFT code", "energy_above_hull_meV_per_atom": 30, "magnetic_order": "none"}, "notes_on_the_results": {"notes": ["The highest energy at which Cs 5p holds most of the states is −6.14 eV, and the next band begins 5.20 eV above that.", "The rest of the states lies in shells that aren't named, such as most elements' outer s, or in no orbital, as between the atoms. At the conduction-band bottom it is so large that the named shells are a poor description. Most metals' empty p shells aren't projected on, so their neighbours' counts and shares take in part of that weight."]}, "run_times": {"this_property": ["Our DFT code, r²SCAN single point with density of states (16 atoms, 4×4×4 k-mesh, 9×9×9 k-mesh for the density of states): 17 s on 16 vCPUs (Intel Xeon)."]}}